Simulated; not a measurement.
{"material": "amorphous SiO₂/largely crystalline HfO₂ with an oxide layer of 50% Ta and 50% Zr, at 10.9×10¹⁴ cations/cm²", "family": "thinner and thicker dipole layers between amorphous silica and largely crystalline hafnia", "design": {"dopant": "Ta", "codopant": "Zr", "share": 50, "cations": 12}, "added_cations_1e14_per_cm2": {"Ta": 5.44, "Zr": 5.44}, "method": "Learned potentials made this structure. NEP89 quenched the two films, and PET-MAD relaxed them, and then, with every mass set to 25 u, melted the middle of the stack at 5000 K, held it at 3200 K for 4.5 ps, cooled it to 1400 K in 9 ps and then to 100 K, and relaxed it. r²SCAN at 500 eV (PAW, Γ point, dipole correction) then relaxed it for up to 12 steps, towards 0.12 eV/Å. Atoms tagged 0 stayed where the potentials put them, and those tagged 2 moved as one body. The undoped stacks' and crystalline oxides' values were calculated beforehand in the DFT code, with the same PAW files. A threshold shift is the vacuum step of a blank, which is the same stack with a layer of HfO₂, less this stack's. The blank's layer has as many cations as this one. What HSE06 adds to the blank is taken from a blank with eight. No cell was tested for whether bonds still join the silica to the hafnia.", "check_against_measurements": "At this dose the method failed its check. With La, Al and Y, mean shifts from the blank were 0.37 V off, where predicting no shift gives 0.29, though the three came out in the measured order. From the stack with no layer, which wasn't the check's zero, they were 0.20 V off. The measured values were interpolated or scaled from other doses, and the other elements and quantities are unchecked at this one. Measured with Ta alone, in other stacks: about +0.1 V from a cap of unknown dose (Sato et al., VLSI Symposium 2008). No measured shift was compared for Zr.", "limits": "There is no silicon channel, gate metal or fixed charge, and the layer was put at the interface by hand. The potentials have no explicit long-range electrostatics. PET-MAD's energies favour large dipoles more than r²SCAN's do, so it probably exaggerates differences between layers. The slab's free faces can set its gap. The melt's height is fixed by an assumed volume for each oxide, which the added thickness mostly repeats.", "note": "This is one small glass. Its step scatters from glass to glass by 0.6 to 1.2 V, depending on the layer, so only the mean of many is a prediction. A state's shares are as the DFT code divides it among the atoms, and another division would give other shares.", "zero_of_the_shifts": "The blank only adds HfO₂ to HfO₂, which should shift nothing, yet its vacuum step lies 0.41 ± 0.05 V from that of the stack with no layer, for an unknown cause. So the zero of these shifts is unsure by about that much, and those from the blank were mostly more negative than the measured ones. This layer's mean shift is negative from the blank and positive from the stack with no layer, so the calculation doesn't show which way it moves a threshold.", "threshold_shift_of_all_cells_V": {"mean": -0.177, "standard_error": 0.065, "cells": 128, "mean_from_the_stack_with_no_layer": 0.232}, "r2SCAN": {"vacuum_step_hafnia_less_silica_eV": -2.174, "slab_gap_eV": 3.548, "highest_filled_state_shares": {"Si": 0.04, "O": 0.95, "Hf": 0.0, "Zr": 0.01, "Ta": 0.0}, "lowest_empty_state_shares": {"Si": 0.0, "O": 0.36, "Hf": 0.15, "Zr": 0.01, "Ta": 0.48}, "threshold_shift_V": 0.659, "largest_force_left_eV_per_angstrom": 0.331, "dopants": {"Ta": {"effective_coordination_number": 4.51, "oxygen_bond_angstrom": 1.907, "share_of_its_oxygens_on_Si": 0.12, "share_of_its_oxygens_on_Hf": 0.54}, "Zr": {"effective_coordination_number": 5.08, "oxygen_bond_angstrom": 2.061, "share_of_its_oxygens_on_Si": 0.33, "share_of_its_oxygens_on_Hf": 0.44}}, "Si_O_Si_bridges": 42, "oxygens_on_one_Si": 12, "O_O_bonds": 0}, "structure_from_the_learned_potentials": {"cell_angstrom": [10.5, 10.5, 31.0], "elements": "Si Si O O O Si O Si Si O O Si O O Si O O O O O O Si O O Si Si Si Si O O O Si O O O O Si O Si O O O O O Si O O O Si O O Si O Si O O Si O O O Si O Si O O O O O Si O Si O Hf O Hf O O O O O O O O O Hf Hf Hf Hf O O O O O O O Hf Hf Hf O O O O O Hf Hf O O O O Hf O Hf O O O Hf O Hf Hf O Hf O O Hf O O O O Hf Hf Hf O Hf O O O O O Hf O Hf O O O O O O Zr O O O Ta O O Zr Ta O Zr Ta O O Ta O O Zr O O Zr O O O O O O O Zr O O O Ta O Ta O", "tags": "110100111011100001001011010000100110001000000011011111000101111100111011111111111121212121222112112221222221222212122122121212212121112121111222111111111111111111111111111111111111111", "positions_angstrom": [[6.967, 4.654, 12.715], [5.677, 7.5, 9.523], [6.332, 1.3, 5.21], [3.95, 1.96, 11.469], [5.314, 8.679, 8.417], [4.929, 1.329, 6.064], [5.598, 0.938, 13.077], [7.987, 3.061, 10.406], [0.818, 9.718, 12.127], [9.841, 3.925, 6.937], [6.626, 2.151, 10.728], [5.447, 10.373, 14.308], [0.093, 0.077, 13.316], [1.359, 10.039, 5.456], [8.41, 9.022, 7.404], [3.289, 8.158, 5.637], [5.456, 6.79, 6.433], [8.003, 4.205, 11.536], [3.045, 9.826, 7.649], [9.927, 9.384, 6.975], [4.466, 6.522, 10.002], [8.284, 3.799, 7.398], [1.624, 1.231, 10.327], [1.323, 2.406, 19.869], [10.483, 0.13, 6.102], [10.023, 7.145, 12.205], [7.74, 1.018, 5.984], [6.879, 6.454, 7.128], [4.402, 2.863, 6.144], [0.426, 1.409, 6.972], [10.437, 9.822, 10.723], [3.821, 6.833, 6.416], [3.861, 0.31, 5.373], [5.744, 3.557, 12.712], [7.839, 4.649, 14.078], [8.003, 7.577, 6.799], [0.567, 2.962, 7.363], [3.082, 6.84, 7.894], [0.414, 2.301, 10.394], [7.867, 2.301, 6.971], [8.279, 9.181, 8.996], [9.19, 0.723, 5.23], [6.716, 6.516, 8.747], [3.444, 5.372, 5.789], [4.472, 10.071, 8.423], [1.948, 3.514, 6.789], [5.807, 8.91, 13.785], [4.022, 10.46, 9.92], [2.856, 9.693, 6.019], [5.676, 2.822, 15.685], [9.301, 2.058, 10.577], [3.392, 5.774, 9.088], [6.148, 8.258, 10.811], [6.988, 1.902, 15.676], [8.104, 3.951, 8.99], [0.556, 2.949, 8.981], [3.469, 4.04, 6.739], [8.962, 7.153, 13.455], [7.447, 10.14, 6.766], [0.138, 3.552, 17.594], [5.509, 2.135, 11.969], [2.396, 10.149, 12.022], [1.476, 4.888, 11.454], [7.337, 6.903, 16.023], [3.98, 4.497, 8.244], [5.157, 0.792, 7.597], [2.175, 5.354, 10.079], [8.059, 9.699, 11.762], [3.025, 0.714, 10.945], [7.414, 4.981, 6.703], [8.925, 9.185, 10.521], [9.11, 7.574, 10.918], [5.97, 3.765, 20.395], [9.538, 7.956, 22.173], [6.098, 9.184, 20.164], [5.889, 7.878, 21.972], [1.037, 5.175, 20.041], [5.958, 6.741, 18.608], [6.543, 5.331, 21.556], [7.878, 7.785, 20.273], [6.029, 2.603, 22.14], [9.509, 0.099, 21.84], [2.514, 9.6, 25.782], [4.366, 5.168, 20.256], [2.512, 2.916, 24.256], [4.3, 1.148, 21.652], [6.012, 8.164, 24.262], [1.125, 1.166, 18.223], [4.262, 6.761, 23.776], [2.495, 0.142, 21.864], [9.514, 9.596, 25.786], [7.762, 9.283, 23.969], [2.512, 1.539, 25.729], [0.721, 7.882, 20.201], [6.299, 3.968, 18.405], [4.264, 0.25, 25.354], [2.649, 3.911, 20.441], [0.734, 1.416, 21.642], [2.513, 6.79, 25.731], [0.762, 9.283, 23.966], [0.765, 6.762, 23.775], [9.046, 10.208, 15.875], [0.762, 4.033, 23.963], [6.012, 2.916, 24.256], [7.764, 0.249, 25.355], [2.51, 4.348, 25.783], [7.761, 6.763, 23.775], [2.497, 2.671, 22.128], [4.261, 1.512, 23.772], [7.763, 5.499, 25.355], [0.765, 1.511, 23.77], [9.513, 2.915, 24.256], [9.569, 2.569, 22.13], [6.014, 4.344, 25.785], [8.128, 4.517, 16.703], [4.262, 5.5, 25.357], [7.764, 1.511, 23.772], [3.824, 6.375, 18.265], [0.763, 5.499, 25.354], [9.513, 6.786, 25.729], [9.55, 9.154, 20.427], [4.263, 4.034, 23.968], [2.52, 7.93, 22.111], [9.513, 8.165, 24.26], [4.317, 2.56, 20.202], [4.266, 9.286, 23.965], [9.513, 1.535, 25.725], [7.692, 2.636, 20.112], [2.514, 8.166, 24.259], [2.408, 9.219, 20.418], [0.764, 0.25, 25.352], [6.053, 9.692, 18.085], [4.18, 6.623, 21.673], [0.726, 10.483, 20.051], [6.012, 9.594, 25.79], [6.105, 0.104, 21.655], [9.513, 4.346, 25.783], [7.84, 10.303, 19.873], [7.886, 1.336, 21.651], [2.52, 5.379, 21.968], [0.769, 6.457, 21.678], [6.014, 1.534, 25.723], [7.763, 4.034, 23.966], [6.01, 6.785, 25.731], [3.894, 8.011, 17.127], [4.805, 5.35, 16.666], [0.754, 8.147, 12.506], [4.092, 9.916, 17.22], [4.222, 10.171, 20.036], [8.425, 2.112, 14.928], [3.257, 1.476, 17.63], [0.215, 5.257, 18.29], [0.89, 8.58, 15.672], [1.773, 6.643, 17.922], [8.878, 5.875, 15.183], [6.568, 5.671, 17.224], [7.334, 1.736, 17.284], [8.08, 10.323, 17.62], [10.044, 0.983, 14.879], [9.068, 5.004, 19.11], [6.589, 0.341, 15.393], [1.524, 4.093, 14.332], [0.915, 3.382, 11.462], [0.436, 2.653, 14.108], [4.109, 3.214, 16.974], [9.421, 5.507, 21.745], [0.814, 1.081, 16.226], [7.038, 8.052, 12.533], [9.939, 6.632, 17.136], [3.783, 7.656, 19.941], [9.652, 9.076, 18.265], [2.809, 3.613, 15.553], [4.137, 10.357, 15.277], [2.39, 4.857, 12.808], [6.439, 6.14, 12.501], [8.546, 3.138, 18.273], [9.546, 1.29, 18.323], [2.029, 9.635, 18.148], [0.166, 5.734, 11.839], [0.697, 8.208, 17.344], [3.026, 4.333, 18.339], [7.931, 6.572, 21.75], [0.398, 5.362, 14.999]]}, "structure_after_r2SCAN": {"cell_angstrom": [10.5, 10.5, 31.0], "elements": "Si Si O O O Si O Si Si O O Si O O Si O O O O O O Si O O Si Si Si Si O O O Si O O O O Si O Si O O O O O Si O O O Si O O Si O Si O O Si O O O Si O Si O O O O O Si O Si O Hf O Hf O O O O O O O O O Hf Hf Hf Hf O O O O O O O Hf Hf Hf O O O O O Hf Hf O O O O Hf O Hf O O O Hf O Hf Hf O Hf O O Hf O O O O Hf Hf Hf O Hf O O O O O Hf O Hf O O O O O O Zr O O O Ta O O Zr Ta O Zr Ta O O Ta O O Zr O O Zr O O O O O O O Zr O O O Ta O Ta O", "tags": "110100111011100001001011010000100110001000000011011111000101111100111011111111111121212121222112112221222221222212122122121212212121112121111222111111111111111111111111111111111111111", "positions_angstrom": [[7.073, 4.648, 12.788], [5.697, 7.51, 9.544], [6.332, 1.3, 5.21], [4.068, 1.973, 11.54], [5.314, 8.679, 8.417], [4.929, 1.329, 6.064], [5.844, 0.959, 13.049], [8.048, 3.12, 10.417], [0.94, 9.789, 12.116], [9.841, 3.925, 6.937], [6.701, 2.208, 10.733], [6.131, 10.657, 14.423], [0.357, 0.152, 13.373], [1.359, 10.039, 5.456], [8.41, 9.022, 7.404], [3.289, 8.158, 5.637], [5.456, 6.79, 6.433], [8.023, 4.31, 11.506], [3.045, 9.826, 7.649], [9.927, 9.384, 6.975], [4.473, 6.529, 10.001], [8.284, 3.799, 7.398], [1.734, 1.311, 10.356], [2.365, 2.766, 20.065], [10.483, 0.13, 6.102], [10.218, 7.169, 12.059], [7.74, 1.018, 5.984], [6.879, 6.454, 7.128], [4.402, 2.863, 6.144], [0.426, 1.409, 6.972], [10.531, 9.927, 10.725], [3.821, 6.833, 6.416], [3.861, 0.31, 5.373], [5.847, 3.562, 12.794], [8.086, 4.48, 14.064], [8.003, 7.577, 6.799], [0.567, 2.962, 7.363], [3.082, 6.84, 7.894], [0.476, 2.334, 10.413], [7.867, 2.301, 6.971], [8.279, 9.181, 8.996], [9.19, 0.723, 5.23], [6.716, 6.516, 8.747], [3.444, 5.372, 5.789], [4.472, 10.071, 8.423], [1.948, 3.514, 6.789], [6.326, 9.108, 14.053], [4.094, 10.509, 9.917], [2.856, 9.693, 6.019], [6.558, 3.101, 15.964], [9.358, 2.13, 10.64], [3.414, 5.782, 9.069], [6.192, 8.17, 10.89], [7.899, 2.194, 15.785], [8.104, 3.951, 8.99], [0.556, 2.949, 8.981], [3.469, 4.04, 6.739], [9.096, 7.085, 13.248], [7.447, 10.14, 6.766], [1.306, 3.672, 17.666], [5.636, 2.162, 11.992], [2.527, 10.166, 11.998], [1.637, 4.861, 11.428], [8.256, 6.954, 15.901], [3.98, 4.497, 8.244], [5.157, 0.792, 7.597], [2.166, 5.345, 9.996], [8.241, 9.506, 11.748], [3.129, 0.766, 10.96], [7.414, 4.981, 6.703], [9.09, 9.134, 10.444], [9.493, 7.541, 10.654], [7.089, 4.112, 20.57], [10.612, 8.285, 22.356], [7.1, 9.522, 20.409], [7.022, 8.252, 22.202], [2.142, 5.531, 20.246], [7.14, 7.127, 18.654], [7.516, 5.741, 21.734], [8.961, 8.09, 20.446], [7.127, 2.975, 22.315], [10.609, 0.442, 22.036], [3.632, 9.943, 25.955], [5.428, 5.529, 20.291], [3.63, 3.259, 24.43], [5.353, 1.54, 21.812], [7.13, 8.508, 24.435], [2.082, 1.526, 18.349], [5.381, 7.105, 23.949], [3.577, 0.483, 22.044], [10.632, 9.939, 25.96], [8.88, 9.627, 24.143], [3.63, 1.883, 25.902], [1.831, 8.239, 20.436], [7.625, 4.413, 18.669], [5.383, 0.594, 25.527], [3.728, 4.246, 20.599], [1.806, 1.762, 21.807], [3.631, 7.133, 25.905], [1.881, 9.626, 24.14], [1.884, 7.106, 23.948], [9.757, 10.392, 16.097], [1.88, 4.376, 24.137], [7.131, 3.26, 24.43], [8.882, 0.592, 25.528], [3.628, 4.692, 25.956], [8.879, 7.107, 23.949], [3.627, 3.015, 22.292], [5.38, 1.856, 23.946], [8.881, 5.843, 25.528], [1.883, 1.855, 23.944], [10.631, 3.259, 24.429], [10.659, 2.913, 22.306], [7.132, 4.688, 25.959], [9.115, 4.704, 16.708], [5.38, 5.843, 25.53], [8.882, 1.855, 23.945], [4.937, 6.778, 18.45], [1.882, 5.842, 25.527], [10.631, 7.13, 25.902], [10.644, 9.485, 20.632], [5.381, 4.377, 24.142], [3.668, 8.255, 22.266], [10.631, 8.509, 24.434], [5.427, 2.947, 20.339], [5.384, 9.629, 24.138], [10.631, 1.879, 25.898], [8.752, 2.923, 20.274], [3.632, 8.509, 24.432], [3.498, 9.573, 20.595], [1.882, 0.594, 25.526], [7.099, 10.05, 18.344], [5.347, 6.929, 21.836], [1.797, 10.828, 20.234], [7.13, 9.937, 25.964], [7.122, 0.468, 21.856], [10.632, 4.69, 25.957], [8.894, 10.596, 20.159], [8.965, 1.66, 21.817], [3.676, 5.716, 22.131], [1.887, 6.786, 21.846], [7.132, 1.877, 25.897], [8.882, 4.377, 24.14], [7.128, 7.128, 25.905], [5.05, 8.388, 17.324], [5.801, 5.56, 16.973], [0.864, 8.219, 12.488], [5.091, 10.289, 17.542], [5.262, 10.615, 20.158], [9.429, 2.398, 15.148], [4.108, 1.892, 17.772], [1.555, 5.416, 18.384], [1.865, 8.939, 15.88], [2.95, 7.066, 18.216], [9.397, 5.672, 14.865], [7.616, 5.935, 17.352], [8.297, 1.969, 17.376], [9.081, 10.658, 17.947], [10.817, 1.055, 15.045], [10.361, 5.157, 19.177], [7.468, 0.814, 15.07], [2.241, 4.13, 14.274], [0.982, 3.402, 11.5], [1.496, 2.502, 14.151], [4.854, 3.566, 16.935], [10.492, 5.848, 21.874], [1.586, 1.181, 16.424], [7.128, 8.05, 12.623], [11.239, 6.77, 17.301], [5.1, 8.098, 20.159], [10.706, 9.357, 18.476], [3.642, 4.074, 15.494], [5.06, 10.796, 15.636], [2.775, 4.827, 12.602], [6.52, 6.14, 12.796], [9.63, 3.467, 18.367], [10.505, 1.596, 18.601], [3.091, 9.932, 18.35], [0.406, 5.743, 11.947], [1.709, 8.476, 17.537], [3.802, 4.698, 18.422], [9.015, 6.92, 21.928], [0.906, 5.231, 14.848]]}, "run_times": ["melt and quench of 2 cells with the learned potential PET-MAD, 64 runs (183 atoms): 2,191 to 5,471 s each on 4 vCPUs (AMD EPYC, Intel Xeon).", "r²SCAN relaxation, 128 runs (183 atoms): 156 to 1,100 s each on 16 vCPUs (AMD EPYC, Intel Xeon).", "HSE06 single point, 4 runs (183 atoms): 549 to 808 s each on 16 vCPUs (AMD EPYC)."]}